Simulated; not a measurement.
{"formula": "Ba2PuPoO6", "space_group": "C2/m", "property": "refractive index and optical absorption", "method": {"name": "r²SCAN by independent particles, moved to HSE06's gap, without excitons, local fields, phonons or spin–orbit coupling", "program": "dft", "known_error": "We have no test on magnets, and in our tests on 54 other crystals with direct gaps over 1.2 eV, it missed the refractive index measured below the gap by 3% on average."}, "notes": ["Spin–orbit coupling, which is left out, splits a partly filled f shell, and may change the gap and this spectrum markedly.", "The onsets share the error of HSE06's gap. We have no test on such magnets, and in our tests on four magnetic dioxides of actinides HSE06 missed the measured gap by 0.3 eV on average.", "Coordinates of k are in the reciprocal axes of the conventional cell.", "The remaining notes are on the crystal's structure and ground state.", "Nearly all the compounds of Po from which the hull is built are copies of like elements' compounds, so a missing competing phase is likelier than usual.", "A partly filled 5f shell has several states in r²SCAN, and a calculation can end in one that is up to 0.1 eV per atom above the lowest, with another gap and another ranking of the magnetic orders. An order of the 5f electrons can distort a crystal far more here than it really does: in our tests it strained a cubic one by 3.5%.", "r²SCAN puts the filled 5f levels of plutonium too high and the empty ones too low, so the real gap may be much wider than r²SCAN's, as it was by 1.5 to 2 eV in our tests of three dioxides.", "With spin–orbit coupling a gap in r²SCAN is usually too narrow, so it needn't be nearer the real one than the gap without.", "r²SCAN can choose the wrong magnetic order, or give one to a crystal that really has none."], "caution": "Some of these results are doubtful; see the notes after them.", "values": {"refractive_index_at_long_wavelengths": 2.16, "electronic_permittivity": 4.68, "refractive_index_at_589_nm": 2.24, "refractive_index_at_589_nm_by_polarisation": {"along b": 2.2, "at 10° from c": 2.23, "at 46° from a": 2.29}, "birefringence_at_long_wavelengths": 0.062, "birefringence_at_589_nm": 0.09, "abbe_number": null, "onset_of_direct_absorption_at_1_per_μm_eV": 3.2, "onset_above_band_gap_eV": 0.67, "onset_of_direct_absorption_at_10_per_μm_eV": 3.25, "direct_absorption_at_589_nm_per_μm": 0, "efficiency_of_an_ideal_solar_cell_0.5_μm_thick_by_direct_absorption_percent": 2.1}, "structure": {"cell": {"a": 10.713, "b": 6.182, "c": 6.256, "beta": 125.37}, "sites": [["Ba", "4i", 0.2482, 0, 0.7385], ["Pu", "2a", 0, 0, 0], ["Po", "2d", 0, 0.5, 0.5], ["O", "4i", 0.2487, 0, 0.171], ["O", "8j", 0.0446, 0.2483, 0.2949]], "relaxed_in": "r²SCAN", "starting_structure": "a calculated one, made by putting other elements into a structure from the Materials Project or the Crystallography Open Database, with its cell estimated from like compounds, by learned potentials and a fit to DFT's volumes"}, "ground_state": {"method": "r²SCAN", "program": "dft", "energy_above_hull_meV_per_atom": 0, "magnetic_order": "ferromagnetic", "kind_of_order_is_decided_in_this_method": false}, "notes_on_the_results": {"notes": ["Every transition is moved up by 2.00 eV, which makes the least direct gap 3.20 eV, as in HSE06. The band gap in HSE06 is 2.52 eV, and without a phonon or the flip of a spin nothing is absorbed between the two.", "The transition across r²SCAN's least direct gap, at the zone-boundary point k = (1, 0, 0), is forbidden or nearly so: its Kane energy 2|p|²/m is under 0.01 eV. The first transition at that point whose mean Kane energy is 1 eV or more lies 2.36 eV higher. But absorption is strong just above that gap, so the transition across the least direct gap doesn't describe the edge.", "The polarisations' onsets lie close together: their spread, from where one reaches 1 per μm to where all do, is 0.03 eV.", "Up to 10 eV, the mean ε₂, smoothed by 0.1 eV, has peaks of 1.7 at 3.4 eV and 6.5 at 8.4 eV.", "The mean index rises by 0.0749 from 656 to 486 nm, for an Abbe number of 16.6, which doesn't count, since with the flip of a spin the crystal could absorb some of that light across its band gap.", "Sunlight (AM1.5G) offers 5.9 mA/cm² above the band gap of 2.52 eV, of which a film 500 nm thick on a mirror, with no reflection at its front, absorbs 1.1 by direct transitions. With only the radiative loss of a perfect absorber with that gap, a film's efficiency would be 2.1%. That is as uncertain as the absorption near the edge.", "The shift exceeds the gap that it corrects, so the strength of the absorption near the edge is uncertain. Where that absorption is strong, the index is uncertain too, even at long wavelengths. In a magnet one shift for all transitions is crude, and those within an ion's own shell, which colour many such crystals, are missing. With Pu and Po, spin–orbit coupling could lower the edge by anything from almost nothing to about 1.2 eV, and no value from this spectrum is corrected for that. If p, d or f levels of Pu and Po form a band edge, spin–orbit coupling mixes them, which can brighten a weak or forbidden transition, though not one that parity forbids. r²SCAN misplaces the f levels of Pu, so the transitions from or to them are unreliable.", "The remaining notes are on the crystal's structure and ground state.", "The crystal's relaxation began in space group R-3 with 10 atoms in the primitive cell, and didn't keep that symmetry.", "The ground state's moments on plutonium are the spins alone, without the orbital moments that spin–orbit coupling brings. The real moments on plutonium, and their order, may be quite different, or they may vanish.", "The magnetic order is undecided, since the lowest states are too close to rank with confidence.", "The gap depends on the order: in r²SCAN and on the same k-points, another state, with opposed spins and no net moment, has a gap that is 0.10 eV wider."]}, "run_times": {"this_property": ["HSE06 single point with band energies, 2 runs (10 atoms, 60 k-points, bands at 8 k-points, spin-polarised): 4.1 to 10 min each on 16 vCPUs.", "PBEsol+U single point, 2 runs (10 atoms, 3×3×3 k-mesh, spin-polarised): 20 to 22 s each on 4 vCPUs (Intel Xeon).", "PBEsol+U search for the lowest filling of the orbitals (10 atoms, 3×3×3 k-mesh, spin-polarised, light settings): 2.7 min on 4 vCPUs (Intel Xeon).", "r²SCAN single point with independent-particle optics, 2 runs (10 atoms, 6×6×6 k-mesh, spin-polarised): 64 s (1 k-point for the optics, 36 empty bands) and 8.0 min (57 empty bands, k·p interpolation between the k-points) on 16 vCPUs (AMD EPYC).", "Together these used 6.5 vCPU-hours."]}}